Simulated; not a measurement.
{"material": "amorphous SiO₂/largely crystalline HfO₂ with an oxide layer of 75% Ba and 25% Gd", "family": "dipole layers between amorphous silica and largely crystalline hafnia", "design": {"dopant": "Gd", "codopant": "Ba", "share": 75}, "added_cations_1e14_per_cm2": {"Ba": 5.44, "Gd": 1.81}, "method": "Learned potentials made this structure. NEP89 quenched the two films, and PET-MAD relaxed them, and then, with every mass set to 25 u, melted the middle of the stack at 5000 K, held it at 3200 K for 4.5 ps, cooled it to 1400 K in 9 ps and then to 100 K, and relaxed it. r²SCAN in VASP at 420 eV (PAW, Γ point, dipole correction) then relaxed it for up to 12 steps, towards 0.12 eV/Å. Atoms tagged 0 stayed where the potentials put them, and those tagged 2 moved as one body. A threshold shift is the vacuum step of a blank, which is the same stack with a layer of HfO₂, less this stack's. The learned potential is poor for open 4f shells, so it melted Y in place of Gd, and only the DFT relaxation tells the two apart. There Gd is trivalent, with its 4f electrons held in the core, so their levels are left out of the gap. Our DFT code has no PAW file of Eu, Gd or Yb with 4f in the core, so VASP calculated these cells. The undoped ones are our DFT code's.", "check_against_measurements": "This method missed its check: for six elements, differences between mean shifts were 0.32 V off, where 0.25 was allowed and predicting no change gives 0.44. That supports a large change's direction, and not its size. The other quantities are unchecked. No measured shift was compared for Ba. Measured with Gd alone, in other stacks: about −0.35 V from a cap of unknown dose, though +0.11 V without the gate's silicon overlayer (Caraveo-Frescas et al., Applied Physics Letters, 2012).", "limits": "There is no silicon channel, gate metal or fixed charge, and the layer was put at the interface by hand. The potentials have no explicit long-range electrostatics. PET-MAD's energies favour large dipoles more than r²SCAN's do, so it probably exaggerates differences between layers. The slab's free faces can set its gap. The melt's height is fixed by an assumed volume for each oxide, which the added thickness mostly repeats.", "note": "This is one small glass. Its step scatters from glass to glass by 0.6 to 1.2 V, depending on the layer, so only the mean of many is a prediction. A state's shares are of its weight inside VASP's PAW spheres, and another division would give other shares.", "zero_of_the_shifts": "The blank only adds HfO₂ to HfO₂, which should shift nothing, yet its vacuum step lies 0.26 ± 0.05 V from that of the stack with no layer, for an unknown cause. So the zero of these shifts is unsure by about that much, and those from the blank were mostly more negative than the measured ones.", "threshold_shift_of_all_cells_V": {"mean": -1.005, "standard_error": 0.079, "cells": 126, "mean_from_the_stack_with_no_layer": -0.74}, "r2SCAN": {"vacuum_step_hafnia_less_silica_eV": 0.115, "slab_gap_eV": 3.739, "highest_filled_state_shares": {"O": 0.88, "Si": 0.0, "Hf": 0.09, "Ba": 0.03, "Gd": 0.0}, "lowest_empty_state_shares": {"O": 0.38, "Si": 0.15, "Hf": 0.03, "Ba": 0.05, "Gd": 0.38}, "threshold_shift_V": -1.796, "largest_force_left_eV_per_angstrom": 0.196, "dopants": {"Ba": {"effective_coordination_number": 5.27, "oxygen_bond_angstrom": 2.65, "share_of_its_oxygens_on_Si": 0.52, "share_of_its_oxygens_on_Hf": 0.6}, "Gd": {"effective_coordination_number": 5.02, "oxygen_bond_angstrom": 2.252, "share_of_its_oxygens_on_Si": 0.45, "share_of_its_oxygens_on_Hf": 0.64}}, "Si_O_Si_bridges": 41, "oxygens_on_one_Si": 14, "O_O_bonds": 0}, "structure_from_the_learned_potentials": {"cell_angstrom": [10.5, 10.5, 30.0], "elements": "O O Si O O Si O Si Si O O O Si O O O O O O O O O O Si O O O O O Si Si O Si Si O O O O Si O O O O Si Si O Si Si Si O O Si Si O Si O O O Si O O O Si O Si O O Si O O O Si O O Hf O O O Hf O Hf O O O O O O Hf O O Hf O O O O O Hf O Hf O Hf O Hf O Hf Hf O Hf Hf Hf O Hf O O Hf O O Hf O Hf O Hf O O O O O O O O Hf Hf O Hf O O O O Hf O Hf O O O Ba Ba Gd O O Ba O Ba Gd O O Ba Ba O O O O", "tags": "10111001000001111011110001100110010111100010001010000010110100100001101012122121121112211211112112221122221222212121212211221221111211122221121211111111111111111", "positions_angstrom": [[7.091, 6.21, 11.062], [4.267, 9.809, 8.951], [2.646, 3.817, 13.271], [2.914, 4.711, 14.59], [10.047, 1.125, 14.017], [1.011, 0.326, 6.903], [6.202, 9.382, 7.03], [5.95, 9.654, 12.577], [4.406, 6.244, 7.372], [1.91, 1.123, 5.802], [3.037, 5.492, 7.763], [6.726, 3.792, 5.342], [10.164, 8.204, 6.791], [1.096, 6.339, 10.132], [1.329, 2.82, 13.414], [1.776, 0.327, 12.67], [10.451, 4.04, 10.465], [7.624, 4.59, 7.761], [2.278, 9.141, 10.653], [6.338, 0.747, 12.489], [3.922, 2.898, 12.877], [2.801, 1.147, 10.193], [8.337, 10.475, 8.021], [10.288, 6.881, 9.332], [7.386, 8.302, 9.069], [2.258, 3.984, 9.543], [6.913, 8.82, 11.475], [5.408, 3.419, 7.624], [9.9, 5.67, 8.326], [2.666, 9.541, 12.204], [7.014, 4.642, 11.511], [10.489, 1.35, 7.609], [3.357, 1.663, 6.329], [1.377, 4.806, 10.607], [8.288, 2.269, 6.689], [2.11, 4.808, 12.035], [1.736, 7.113, 15.533], [2.313, 8.36, 13.265], [7.634, 7.69, 10.557], [9.252, 4.658, 5.839], [2.946, 2.609, 7.61], [0.332, 9.541, 6.177], [6.398, 4.445, 12.963], [2.288, 4.052, 7.938], [7.985, 3.82, 6.37], [8.599, 2.178, 9.325], [9.42, 2.822, 10.666], [4.647, 9.438, 7.409], [2.715, 10.238, 9.518], [0.233, 6.815, 6.156], [1.908, 10.267, 8.128], [6.268, 4.406, 8.614], [8.918, 1.454, 7.927], [4.84, 5.424, 6.006], [3.865, 3.812, 18.817], [10.433, 8.205, 8.405], [10.232, 7.817, 13.916], [6.258, 3.962, 10.158], [7.622, 9.087, 7.684], [9.231, 7.324, 10.507], [4.16, 0.255, 6.556], [5.475, 5.844, 8.581], [0.584, 1.44, 12.867], [4.175, 7.852, 7.162], [10.364, 5.351, 6.794], [8.543, 8.26, 6.631], [1.026, 4.237, 6.937], [1.166, 8.257, 14.472], [4.321, 9.694, 12.168], [4.233, 2.712, 5.412], [10.225, 1.674, 11.456], [5.255, 3.833, 6.028], [6.238, 8.955, 13.963], [6.677, 0.691, 24.597], [6.612, 2.551, 20.537], [6.68, 4.19, 24.607], [1.426, 0.689, 24.598], [6.612, 8.606, 16.741], [2.721, 9.431, 24.229], [0.788, 9.544, 18.784], [7.016, 5.732, 20.545], [9.447, 2.438, 22.838], [5.749, 10.304, 18.677], [6.067, 1.203, 15.515], [2.609, 0.62, 20.687], [9.118, 7.69, 24.65], [6.725, 5.937, 22.646], [2.154, 5.401, 16.602], [5.599, 4.25, 21.113], [6.722, 9.44, 22.64], [1.382, 6.006, 20.44], [0.135, 0.516, 21.018], [2.822, 7.397, 20.742], [6.093, 6.263, 18.743], [6.726, 2.447, 22.644], [3.461, 9.166, 19.226], [7.663, 7.391, 17.957], [1.474, 5.935, 22.646], [2.724, 2.434, 24.231], [6.678, 7.692, 24.599], [6.74, 9.735, 20.364], [9.297, 0.479, 17.123], [7.973, 9.437, 24.224], [4.194, 9.433, 22.838], [0.06, 0.688, 23.124], [7.974, 2.436, 24.228], [5.406, 0.756, 21.003], [7.974, 5.937, 24.231], [2.722, 5.932, 24.233], [0.059, 7.687, 23.125], [3.867, 7.684, 24.656], [4.009, 0.807, 19.267], [3.872, 4.183, 24.658], [7.909, 0.951, 20.18], [5.308, 7.685, 23.128], [0.34, 7.656, 20.988], [4.196, 5.935, 22.845], [9.568, 0.211, 18.979], [1.425, 7.684, 24.601], [0.063, 4.188, 23.128], [1.204, 5.851, 18.452], [1.743, 9.243, 20.536], [9.118, 0.685, 24.649], [9.445, 9.439, 22.832], [0.588, 4.308, 16.183], [3.866, 0.679, 24.651], [1.476, 2.444, 22.644], [7.927, 3.948, 20.178], [0.543, 4.168, 20.92], [3.617, 4.144, 17.267], [4.254, 7.148, 19.324], [5.313, 4.187, 23.132], [3.51, 0.589, 17.36], [1.203, 2.21, 20.505], [0.066, 2.048, 18.897], [4.198, 2.437, 22.844], [1.472, 9.435, 22.642], [9.122, 4.186, 24.651], [5.308, 0.685, 23.126], [5.796, 7.793, 20.798], [5.364, 10.216, 16.574], [1.429, 4.187, 24.606], [8.55, 6.452, 19.586], [9.446, 5.937, 22.842], [1.021, 1.66, 16.208], [5.054, 1.624, 10.349], [2.379, 8.919, 17.121], [8.305, 3.622, 11.559], [5.173, 2.756, 19.02], [8.658, 9.746, 14.961], [8.207, 9.055, 19.165], [4.896, 7.005, 14.908], [5.773, 2.394, 13.807], [4.011, 9.138, 15.713], [2.768, 2.686, 19.292], [9.526, 4.389, 18.242], [9.638, 5.471, 14.421], [3.579, 5.173, 19.703], [1.078, 9.564, 15.431], [3.549, 7.005, 17.478], [8.524, 6.352, 16.588]]}, "structure_after_r2SCAN": {"cell_angstrom": [10.5, 10.5, 30.0], "elements": "O O Si O O Si O Si Si O O O Si O O O O O O O O O O Si O O O O O Si Si O Si Si O O O O Si O O O O Si Si O Si Si Si O O Si Si O Si O O O Si O O O Si O Si O O Si O O O Si O O Hf O O O Hf O Hf O O O O O O Hf O O Hf O O O O O Hf O Hf O Hf O Hf O Hf Hf O Hf Hf Hf O Hf O O Hf O O Hf O Hf O Hf O O O O O O O O Hf Hf O Hf O O O O Hf O Hf O O O Ba Ba Gd O O Ba O Ba Gd O O Ba Ba O O O O", "tags": "10111001000001111011110001100110010111100010001010000010110100100001101012122121121112211211112112221122221222212121212211221221111211122221121211111111111111111", "positions_angstrom": [[7.145, 6.073, 10.986], [4.267, 9.809, 8.951], [2.676, 3.453, 13.044], [3.11, 4.168, 14.421], [9.975, 0.847, 13.87], [1.011, 0.326, 6.903], [6.202, 9.382, 7.03], [5.788, 9.463, 12.579], [4.406, 6.244, 7.372], [1.91, 1.123, 5.802], [3.037, 5.492, 7.763], [6.726, 3.792, 5.342], [10.164, 8.204, 6.791], [1.058, 6.285, 10.162], [1.364, 2.48, 13.173], [1.638, -0.069, 12.581], [10.375, 3.994, 10.588], [7.624, 4.59, 7.761], [2.238, 8.957, 10.487], [6.166, 0.549, 12.436], [3.935, 2.584, 12.523], [2.755, 1.046, 10.257], [8.337, 10.475, 8.021], [10.288, 6.881, 9.332], [7.386, 8.302, 9.069], [2.148, 3.938, 9.517], [6.825, 8.607, 11.547], [5.408, 3.419, 7.624], [9.9, 5.67, 8.326], [2.546, 9.164, 12.092], [6.981, 4.53, 11.5], [10.489, 1.35, 7.609], [3.357, 1.663, 6.329], [1.313, 4.748, 10.625], [8.288, 2.269, 6.689], [2.112, 4.633, 12.011], [1.51, 6.356, 15.125], [2.115, 7.854, 12.932], [7.612, 7.605, 10.542], [9.252, 4.658, 5.839], [2.946, 2.609, 7.61], [0.332, 9.541, 6.177], [6.287, 4.359, 12.918], [2.288, 4.052, 7.938], [7.985, 3.82, 6.37], [8.599, 2.178, 9.325], [9.386, 2.725, 10.694], [4.647, 9.438, 7.409], [2.697, 10.174, 9.518], [0.233, 6.815, 6.156], [1.908, 10.267, 8.128], [6.268, 4.406, 8.614], [8.918, 1.454, 7.927], [4.84, 5.424, 6.006], [3.694, 2.959, 18.466], [10.433, 8.205, 8.405], [10.054, 7.145, 13.51], [6.255, 3.89, 10.128], [7.622, 9.087, 7.684], [9.217, 7.324, 10.479], [4.16, 0.255, 6.556], [5.475, 5.844, 8.581], [0.533, 1.132, 12.729], [4.175, 7.852, 7.162], [10.364, 5.351, 6.794], [8.543, 8.26, 6.631], [1.026, 4.237, 6.937], [0.976, 7.563, 14.114], [4.194, 9.346, 12.145], [4.233, 2.712, 5.412], [10.177, 1.488, 11.342], [5.255, 3.833, 6.028], [6.063, 8.852, 14.021], [6.488, -0.172, 24.182], [6.433, 1.694, 20.142], [6.491, 3.328, 24.192], [1.236, -0.174, 24.183], [6.401, 7.748, 16.398], [2.532, 8.569, 23.814], [0.579, 8.727, 18.415], [6.81, 4.864, 20.134], [9.258, 1.576, 22.423], [5.562, 9.447, 18.262], [5.66, 0.748, 15.383], [2.414, -0.236, 20.288], [8.929, 6.828, 24.235], [6.536, 5.075, 22.23], [2.076, 4.693, 16.294], [5.416, 3.381, 20.71], [6.532, 8.578, 22.225], [1.214, 5.174, 20.075], [-0.054, -0.331, 20.62], [2.637, 6.562, 20.36], [5.9, 5.427, 18.344], [6.537, 1.585, 22.228], [3.279, 8.325, 18.868], [7.476, 6.545, 17.575], [1.284, 5.072, 22.23], [2.534, 1.572, 23.816], [6.488, 6.829, 24.184], [6.554, 8.89, 19.941], [9.078, -0.252, 16.79], [7.784, 8.575, 23.809], [4.004, 8.571, 22.423], [-0.13, -0.174, 22.709], [7.785, 1.574, 23.813], [5.224, -0.102, 20.594], [7.785, 5.075, 23.816], [2.533, 5.07, 23.818], [-0.13, 6.825, 22.71], [3.678, 6.822, 24.24], [3.841, -0.054, 18.896], [3.682, 3.321, 24.242], [7.721, 0.085, 19.806], [5.119, 6.823, 22.713], [0.156, 6.806, 20.592], [4.007, 5.073, 22.43], [9.373, -0.616, 18.626], [1.236, 6.822, 24.186], [-0.127, 3.326, 22.713], [1.063, 5.118, 18.089], [1.548, 8.398, 20.152], [8.929, -0.177, 24.234], [9.256, 8.576, 22.417], [0.554, 3.568, 15.832], [3.677, -0.183, 24.236], [1.287, 1.582, 22.229], [7.712, 3.09, 19.715], [0.374, 3.323, 20.505], [3.397, 3.275, 16.919], [4.079, 6.334, 18.961], [5.124, 3.325, 22.717], [3.329, -0.243, 17.003], [1.033, 1.362, 20.133], [-0.098, 1.216, 18.534], [4.009, 1.575, 22.429], [1.283, 8.573, 22.226], [8.932, 3.323, 24.236], [5.118, -0.177, 22.71], [5.596, 6.933, 20.392], [5.218, 9.444, 16.12], [1.24, 3.325, 24.191], [8.338, 5.61, 19.204], [9.257, 5.075, 22.426], [1.029, 0.97, 16.067], [5.036, 1.565, 10.322], [2.19, 8.12, 16.772], [8.233, 3.45, 11.612], [4.996, 1.903, 18.639], [8.68, 9.223, 14.59], [8.023, 8.219, 18.765], [4.924, 6.352, 14.579], [5.617, 2.159, 13.865], [3.816, 8.377, 15.336], [2.6, 1.84, 18.953], [9.392, 3.569, 17.872], [9.614, 4.76, 14.135], [3.415, 4.346, 19.318], [0.848, 8.85, 15.101], [3.428, 6.199, 17.079], [8.301, 5.46, 16.218]]}, "run_times": ["melt and quench of 2 cells with the learned potential PET-MAD, 64 runs (161 atoms): 1,948 to 7,378 s each on 4 vCPUs (AMD EPYC, Intel Xeon).", "r²SCAN relaxation in VASP, 126 runs (161 atoms): 1,208 to 7,001 s each on 16 vCPUs (AMD EPYC, Intel Xeon).", "HSE06 single point in VASP, 4 runs (161 atoms): 1,937 to 2,268 s each on 16 vCPUs (AMD EPYC)."]}